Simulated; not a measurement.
{"formula": "Fe5Al3", "space_group": "Cmmm", "property": "optical response and colour of a metal", "method": {"name": "r²SCAN", "program": "dft", "known_error": "In our tests on 21 metals, its reflectance near 633 nm missed the measured one by 4 percentage points in the median, but by 19 to 28 in copper, TiN and AuAl₂, and in an earlier test by 38 in VN."}, "notes": ["The spectrum is that of independent particles, without local fields or spin–orbit coupling. The free electrons' damping isn't calculated, but taken as 0.1 eV. The transitions between bands are smeared by 0.1 eV, and their lifetimes, which would smooth peaks and dips, are left out.", "A reflectance is a flat surface's at normal incidence, and the colour is that of its mirror reflection in daylight. They and ε are means over polarisations. The film is free-standing and has that mean ε, and the sunlight is AM1.5G. The sphere is far smaller than the wavelength, and a value for a range is a mean over photon energy. The dip is the lowest clear local minimum from 390 to 750 nm, and its place is only rough.", "These are the figures of the magnetic order that is given, and can change much with that order. The plasma energy and colour can be far off if the moments are false.", "The lowest plasmon is taken as the first energy at which ε₁ rises through zero with an ε₂ under 2, or under 5 if that zero is sharp. The strongest peak of energy loss can lie far higher. Over 8 eV ε₁ often grazes zero, so the plasmon can be many eV wide, and another zero could have counted. Its energy hasn't been tested against measurement.", "The remaining notes are on the crystal's structure and ground state.", "r²SCAN puts the magnetic metals Cr, Fe and Co too low in energy beside many of their compounds, so one that has been made can seem unstable, most of all where that element is among its competing phases.", "r²SCAN can give a metal moments that are too large, or that the real one lacks, and can choose the wrong order."], "structure": {"cell": {"a": 5.395, "b": 8.638, "c": 4.305}, "sites": [["Fe", "2a", 0, 0, 0], ["Fe", "4e", 0.25, 0.25, 0], ["Fe", "4h", 0.2557, 0, 0.5], ["Al", "2b", 0.5, 0, 0], ["Al", "4j", 0, 0.2426, 0.5]], "relaxed_in": "r²SCAN", "starting_structure": "a calculated one from the Alexandria database"}, "values": {"unscreened_plasma_energy_of_free_electrons_eV": 5.23, "least_unscreened_plasma_energy_over_polarisations_eV": 4.87, "polarisation_of_plasmon_and_onset": "along c", "lowest_plasmon_eV": 18.69, "interband_onset_eV": null, "reflectance_percent": {"450 nm": 52, "550 nm": 52, "633 nm": 46, "650 nm": 46}, "permittivity_at_633_nm": {"ε1": 2.7, "ε2": 15}, "dip_in_reflectance": {"wavelength_nm": 650, "reflectance_percent": 46}, "interband_ε2": {"0.5 eV": 49, "0.75 eV": 28, "1 eV": 23, "1.25 eV": 15, "1.5 eV": 13, "2 eV": 15, "3 eV": 10, "5 eV": 6.5}, "colour_CIELAB": {"L*": 77, "a*": -4, "b*": -1, "C*": 4}, "sunlight_absorbed_by_an_opaque_piece_percent": 41, "daylight_through_a_10_nm_film_percent": 26, "width_of_hyperbolic_range_eV": 0.0, "absorption_of_a_small_sphere_in_water_um2_per_um3": {"400 to 700 nm": 18, "700 to 1350 nm": 7.9}, "mean_interband_ε2_from_800_to_2500_nm": 23}, "ground_state": {"method": "r²SCAN", "program": "dft", "energy_above_hull_meV_per_atom": 82, "magnetic_order": "ferromagnetic"}, "notes_on_the_results": {"notes": ["The free electrons' plasma energy is 5.23 eV (4.9 along a, 5.1 along b and 5.7 along c). The plasmon is given for light polarised along c, where the crystal conducts best. That polarisation's ε₁ first rises through zero at 1.79 eV, but with an ε₂ of 14 that is too damped to count as a plasmon. The lowest zero that is sharp, or has little loss, is the plasmon at 18.69 eV.", "Up to 8 eV, the mean ε₂ of the transitions between bands has local peaks of 18 at 2.2 eV and 8.0 at 6.2 eV. For light polarised along c, the ε₂ of the transitions between bands is already over 1 at 0.3 eV, the lowest energy that is looked at, so no onset is given. A clear window, in which it stays under 1 just above the plasmon, is looked for only where the plasmon lies under 5 eV.", "At 633 nm, depending on the polarisation, it reflects 44% along a, 48% along b and 47% along c, a contrast of 5 points by the unrounded values.", "The absorption of a small sphere of it in water has no strong, clear peak between 0.5 and 5 eV, but rises to 60 μm² per μm³ by 5 eV. The sphere's plasmon needs ε₁ near −3.5 and a small ε₂.", "From 6.63 eV to 7.57 eV, ε₁ is negative for one polarisation and positive for another, and that is the widest of several such stretches. But to count as hyperbolic it has to be larger in size than ε₂ in both, and no such range is 0.05 eV wide. Within that stretch it comes nearest at 7.40 eV, where ε is 1.2 + 7.1i along a, −1.9 + 7.6i along b and −2.0 + 7.4i along c.", "The remaining notes are on the crystal's structure and ground state.", "Another structure of this formula, one built by analogy with a form of Ni₅Al₃, in space group Cmmm too, with much the same sites, lies 33 meV per atom below the crystal."]}, "run_times": {"this_property": ["r²SCAN single point with independent-particle optics (8 atoms, 960 k-points, 58 empty bands, spin-polarised): 18 min on 16 vCPUs (AMD EPYC)."]}}